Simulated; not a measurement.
{"material": "PdSi on AlGaN₂(000-1)", "family": "contacts to nitride semiconductors", "design": {"semiconductor": "AlGaN2", "face": "(000-1)", "contact": "PdSi"}, "name": "PdSi on AlGaN₂(000-1)", "semiconductor": "AlGaN2", "semiconductor_face": "(000-1)", "contact": "PdSi", "contact_structure": "MnP type", "contact_space_group": "Pnma", "spin": "none, so any magnetic order is left out", "terminating_element": null, "segregated_element": null, "method": "Periodic cells of alternating semiconductor and contact, each with two interfaces and its own orientation of the contact, which takes the strain. The learned potential PET-MAD chose each cell's endings and arrangement. Our DFT code then relaxed all but the semiconductor's middle in r²SCAN (PAW, 480 eV). A barrier joins r²SCAN's Fermi level to the bulk's HSE06 band edges through the electrostatic potential in that middle, with spin–orbit coupling in the valence edge. It is the named face's, and the interface energy is the mean of that face's and the opposite one's. The interface energy is against the bulk semiconductor and the strained contact, whose strain energy is the learned potential's, at the chemical potentials given, which are in the middle of any range that is left free, and against the pure element for any added atoms. That with no reservoir has each cell at the potentials that favour it least, of those that the two crystals allow with the difference between the two mixed elements held as given. A relaxation has settled once its forces are under 0.12 eV/Å and the next step promises under 0.03 eV, or once they are under 0.35 eV/Å and two steps have gained under 0.03 eV.", "check_against_measurements": {"summary": "This method failed its comparison with measurements on such contacts. Against published electron barriers of 13 contacts on GaN and AlN, it was 1.16 eV off (root mean square), though studies of n-type and p-type layers differ by more than that among themselves. Within one study, the difference between two contacts was 1.00 eV off, which is worse than the 0.42 eV of predicting none. AlGaN₂, BN, most compounds and interface energies are unchecked. That comparison came before the search was made to favour stoichiometric faces, and a rerun of most of its cases was still worse than predicting none. The calculated gaps of GaN and AlN are 3.15 and 5.61 eV, against a measured 3.43 (Liu et al., MRS Proceedings) and 6.02 (Physical Review B 82, 075208, 2010). So these values are this method's, and aren't known to be a real contact's.", "properties": {}}, "notes": ["with one cell, the barrier is that of the arrangement found, and another search could give a different one", "across this face the ordered alloy is a stack of pure planes, and each face is tried with only three of its four endings, so which parent compound's layer the contact meets, and a surplus of up to a plane, needn't be a preference", "on this polar face the barrier is rough, as the potential's slope in the semiconductor's middle is followed in a straight line to the face", "every interface is clean and at 0 K; the search lets the outer 3 to 4 Å of each crystal mix, which for a reactive metal can take up most or all of the contact, as that may be only 11 Å thick", "the search is short and can miss the lowest arrangement, and the barriers have no image lowering or band bending", "the k-mesh is shifted to leave out the zone's centre, so states at a band's very edge aren't sampled; a negative barrier means that the Fermi level lies in the band, and its size is rough", "VASP supplied the band edges' small steps from the k-mesh to the true extrema, and the spin–orbit shift", "the two mixed elements' chemical potentials differ as the energies of formation of AlN and GaN do, or as nearly as the contact allows", "in choosing the cells, any more or less N than a stoichiometric face has was priced at whichever end of the semiconductor's range of chemical potentials favours it least", "AlGaN₂ is an ordered crystal, which stands for the alloy with equal parts", "the search could add or remove outer atoms, so the element that meets the contact needn't be the one that usually ends this face"], "electron_barrier_eV": 2.0, "hole_barrier_eV": 2.18, "hse06_band_gap_eV": 4.18, "interface_energy_J_per_m2": 1.26, "interface_energy_with_no_reservoir_J_per_m2": 1.53, "values_are": "means over the cells", "cells_without_a_result": 0, "barrier_standard_error_eV": 0.27, "barrier_standard_error_is": "from the 0.27 eV by which such a contact's cells usually scatter", "chemical_potentials_against_the_elements_eV": {"Al": -2.6, "Ga": -0.65, "N": -0.65, "Pd": -0.51, "Si": -0.51}, "cells": [{"contact_face": "(010)", "contact_strains_percent": [2.6, -2.4], "area_angstrom2": 34.3, "formula": "Al19Ga16N36Pd19Si18", "electron_barrier_eV": 2.0, "hole_barrier_eV": 2.18, "interface_energy_J_per_m2": 1.26, "rough_electron_barrier_at_the_opposite_face_eV": 0.95, "k_mesh": [6, 4, 1], "largest_force_eV_per_angstrom": 0.099, "relaxation_settled": true, "thickest_mixed_layer_angstrom": 0.2, "contact_atoms": 37, "contact_atoms_over_3.6_angstrom_from_the_semiconductors": 28, "structure_from_the_learned_potential": {"lattice_angstrom": [[4.718, 2.724, 0.0], [-3.145, 5.448, 0.0], [1.577, 1.121, 38.846]], "species": ["Pd", "Pd", "Si", "Si", "Pd", "Pd", "Si", "Pd", "Al", "Al", "Al", "Si", "N", "N", "N", "N", "Ga", "Ga", "Ga", "Ga", "N", "N", "N", "N", "Al", "Al", "Al", "Al", "N", "N", "N", "N", "Ga", "Ga", "Ga", "Ga", "N", "N", "N", "N", "Al", "Al", "Al", "Al", "N", "N", "N", "N", "Ga", "Ga", "Ga", "Ga", "N", "N", "N", "N", "Al", "Al", "Al", "Al", "N", "N", "N", "N", "Ga", "Ga", "Ga", "Ga", "N", "N", "N", "N", "Al", "Al", "Al", "Al", "N", "N", "N", "N", "Si", "Si", "Pd", "Pd", "Pd", "Pd", "Si", "Si", "Pd", "Si", "Si", "Pd", "Pd", "Si", "Pd", "Si", "Pd", "Si", "Si", "Pd", "Pd", "Si", "Pd", "Si", "Pd", "Si", "Si", "Pd"], "cartesian_positions_angstrom": [[-1.518, 3.934, -14.82], [1.185, 4.627, -14.748], [0.854, 7.058, -14.625], [0.436, 2.335, -14.659], [0.323, 0.453, -13.17], [2.382, 2.402, -13.079], [-0.467, 5.465, -13.016], [-0.193, 3.162, -12.441], [0.009, 0.044, -10.641], [1.531, 2.708, -10.548], [-0.007, 5.385, -10.504], [-1.499, 2.733, -10.486], [1.666, 6.299, -10.038], [3.122, 3.725, -9.959], [-1.552, 6.351, -9.924], [-0.067, 3.587, -9.767], [-1.573, 6.356, -7.947], [3.139, 3.639, -7.924], [1.585, 6.353, -7.943], [-0.004, 3.624, -7.82], [-0.002, -0.004, -7.32], [0.007, 5.467, -7.293], [1.587, 2.712, -7.278], [3.126, 5.44, -7.261], [-1.58, 2.72, -5.356], [0.003, 5.457, -5.373], [0.002, -0.002, -5.386], [1.582, 2.718, -5.367], [1.571, 6.36, -4.819], [-1.575, 6.351, -4.824], [3.15, 3.627, -4.82], [0.002, 3.633, -4.831], [1.573, 6.356, -2.846], [-1.573, 6.356, -2.846], [3.145, 3.632, -2.846], [0.0, 3.632, -2.846], [-1.573, 2.724, -2.178], [0.0, 5.448, -2.178], [0.0, 0.0, -2.178], [1.573, 2.724, -2.178], [-1.573, 2.724, -0.286], [0.0, 5.448, -0.286], [0.0, 0.0, -0.286], [1.573, 2.724, -0.286], [1.573, 6.356, 0.286], [-1.573, 6.356, 0.286], [3.145, 3.632, 0.286], [0.0, 3.632, 0.286], [1.573, 6.356, 2.252], [-1.573, 6.356, 2.252], [3.145, 3.632, 2.252], [0.0, 3.632, 2.252], [-1.573, 2.724, 2.919], [0.0, 5.448, 2.919], [0.0, 0.0, 2.919], [1.573, 2.724, 2.919], [-1.574, 2.722, 4.805], [-0.002, 5.448, 4.805], [0.002, 0.004, 4.813], [1.577, 2.724, 4.813], [1.57, 6.353, 5.384], [-1.568, 6.355, 5.398], [3.147, 3.636, 5.398], [-0.003, 3.631, 5.384], [-0.001, 3.63, 7.332], [1.57, 6.357, 7.331], [3.145, 3.64, 7.362], [-1.566, 6.352, 7.361], [1.56, 2.733, 8.007], [1.574, 8.158, 8.007], [-1.579, 2.751, 8.034], [0.019, 5.43, 8.033], [0.001, 0.047, 9.896], [1.614, 2.701, 9.898], [-0.037, 5.431, 9.914], [3.112, 5.425, 9.915], [3.146, 3.649, 10.381], [-1.557, 6.348, 10.382], [-0.019, 3.608, 10.57], [1.541, 6.352, 10.57], [-0.016, 3.152, 12.29], [1.148, 6.584, 12.29], [3.857, 3.571, 12.514], [1.877, 1.558, 12.517], [2.791, 5.75, 13.942], [0.085, 4.989, 13.947], [-2.337, 5.456, 13.978], [1.984, 3.42, 13.979], [1.966, 1.582, 15.662], [-0.018, 3.213, 15.688], [1.208, 6.551, 15.69], [3.925, 3.632, 15.668], [2.788, 5.703, 17.398], [2.023, 3.393, 17.359], [0.044, 5.006, 17.389], [-2.337, 5.501, 17.36], [1.957, 1.593, 19.078], [-0.016, 3.202, 19.094], [1.186, 6.557, 19.09], [3.934, 3.616, 19.082], [2.783, 5.698, 20.771], [2.022, 3.397, 20.786], [0.035, 5.006, 20.803], [-2.341, 5.513, 20.798], [1.936, 1.628, 22.49], [-0.04, 3.198, 22.515], [1.186, 6.575, 22.458], [3.935, 3.617, 22.527]]}, "structure_relaxed_in_r2scan": {"lattice_angstrom": [[4.718, 2.724, 0.0], [-3.145, 5.448, 0.0], [1.62, 1.043, 38.969]], "species": ["Pd", "Pd", "Si", "Si", "Pd", "Pd", "Si", "Pd", "Al", "Al", "Al", "Si", "N", "N", "N", "N", "Ga", "Ga", "Ga", "Ga", "N", "N", "N", "N", "Al", "Al", "Al", "Al", "N", "N", "N", "N", "Ga", "Ga", "Ga", "Ga", "N", "N", "N", "N", "Al", "Al", "Al", "Al", "N", "N", "N", "N", "Ga", "Ga", "Ga", "Ga", "N", "N", "N", "N", "Al", "Al", "Al", "Al", "N", "N", "N", "N", "Ga", "Ga", "Ga", "Ga", "N", "N", "N", "N", "Al", "Al", "Al", "Al", "N", "N", "N", "N", "Si", "Si", "Pd", "Pd", "Pd", "Pd", "Si", "Si", "Pd", "Si", "Si", "Pd", "Pd", "Si", "Pd", "Si", "Pd", "Si", "Si", "Pd", "Pd", "Si", "Pd", "Si", "Pd", "Si", "Si", "Pd"], "cartesian_positions_angstrom": [[-1.577, 3.984, -14.815], [1.14, 4.673, -14.722], [0.811, 7.117, -14.625], [0.382, 2.385, -14.661], [0.294, 0.507, -13.158], [2.349, 2.469, -13.06], [-0.496, 5.538, -13.011], [-0.239, 3.238, -12.477], [0.011, 0.035, -10.672], [1.529, 2.711, -10.586], [0.003, 5.376, -10.517], [-1.493, 2.736, -10.519], [1.666, 6.293, -10.005], [3.128, 3.722, -9.952], [-1.548, 6.352, -9.931], [-0.059, 3.58, -9.762], [-1.569, 6.351, -7.97], [3.142, 3.637, -7.948], [1.591, 6.345, -7.966], [0.001, 3.618, -7.839], [0.0, -0.009, -7.315], [0.011, 5.463, -7.285], [1.594, 2.707, -7.271], [3.13, 5.435, -7.253], [-1.58, 2.716, -5.363], [0.004, 5.455, -5.382], [0.002, -0.005, -5.396], [1.583, 2.714, -5.375], [1.572, 6.358, -4.81], [-1.575, 6.348, -4.816], [3.151, 3.624, -4.811], [0.003, 3.63, -4.821], [1.573, 6.356, -2.846], [-1.573, 6.356, -2.846], [3.145, 3.632, -2.846], [0.0, 3.632, -2.846], [-1.573, 2.724, -2.178], [0.0, 5.448, -2.178], [0.0, 0.0, -2.178], [1.573, 2.724, -2.178], [-1.573, 2.724, -0.286], [0.0, 5.448, -0.286], [0.0, 0.0, -0.286], [1.573, 2.724, -0.286], [1.573, 6.356, 0.286], [-1.573, 6.356, 0.286], [3.145, 3.632, 0.286], [0.0, 3.632, 0.286], [1.573, 6.356, 2.252], [-1.573, 6.356, 2.252], [3.145, 3.632, 2.252], [0.0, 3.632, 2.252], [-1.573, 2.724, 2.919], [0.0, 5.448, 2.919], [0.0, 0.0, 2.919], [1.573, 2.724, 2.919], [-1.574, 2.723, 4.81], [-0.002, 5.448, 4.81], [0.001, 0.004, 4.82], [1.576, 2.724, 4.82], [1.57, 6.354, 5.375], [-1.568, 6.355, 5.391], [3.146, 3.638, 5.392], [-0.004, 3.632, 5.375], [-0.002, 3.633, 7.33], [1.571, 6.356, 7.33], [3.147, 3.645, 7.366], [-1.562, 6.353, 7.366], [1.561, 2.736, 7.988], [1.576, 8.158, 7.987], [-1.577, 2.755, 8.021], [0.023, 5.431, 8.022], [0.004, 0.047, 9.884], [1.614, 2.707, 9.886], [-0.036, 5.432, 9.916], [3.112, 5.428, 9.915], [3.152, 3.65, 10.347], [-1.557, 6.355, 10.349], [-0.019, 3.606, 10.56], [1.539, 6.355, 10.557], [-0.001, 3.147, 12.284], [1.153, 6.6, 12.282], [3.878, 3.571, 12.493], [1.887, 1.572, 12.498], [2.791, 5.769, 13.936], [0.098, 4.981, 13.945], [-2.324, 5.478, 13.968], [2.01, 3.43, 13.957], [1.947, 1.613, 15.694], [-0.057, 3.222, 15.694], [1.19, 6.524, 15.692], [3.931, 3.616, 15.703], [2.755, 5.726, 17.446], [2.064, 3.387, 17.41], [0.042, 4.982, 17.43], [-2.328, 5.554, 17.403], [1.939, 1.62, 19.156], [-0.055, 3.205, 19.152], [1.156, 6.528, 19.15], [3.943, 3.6, 19.16], [2.755, 5.725, 20.833], [2.05, 3.39, 20.894], [0.038, 4.975, 20.873], [-2.328, 5.55, 20.9], [1.928, 1.626, 22.592], [-0.071, 3.182, 22.634], [1.182, 6.529, 22.581], [3.938, 3.588, 22.648]]}}], "notes_on_the_results": {"notes": ["the search could add or remove atoms at the chemical potentials given, as if from a reservoir, and the interface energy includes what that gained; had the two crystals been their only source, with pure elements left over or the alloy's proportions shifted, the same cells would give 1.53 J/m², or less if those elements reacted in turn"]}, "run_times": ["structure search with the learned potential PET-MAD, 2 runs (108 to 201 atoms): 526 to 1,152 s each on 16 vCPUs (AMD EPYC).", "r²SCAN relaxation in our DFT code (108 atoms): 222 s on 16 vCPUs (Intel Xeon).", "r²SCAN single point in our DFT code (108 atoms): 502 s on 16 vCPUs (Intel Xeon)."]}